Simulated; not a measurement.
{"formula": "Cu2SiSeS2", "space_group": "Imm2", "property": "point defect", "of": {"defect": "P on Si's site"}, "method": {"name": "HSE06 supercell at one k-point, with the atoms held where r²SCAN left them after a search in PBEsol, and corrected for its size", "program": "VASP 6.6.1, with our DFT code for the band gap and the permittivities, our DFT code for the step to the valence-band top, and pydefect 0.10.1 for the correction", "known_error": "Twenty donors' levels were 0.13 eV from measured ones on average, but the eight deeper than 0.1 eV were 0.3 off and the worst 1.2. Any check of this hybrid's levels against measurement, here or in the notes, used r²SCAN's step from the supercell's highest filled level to the valence-band top. None was repeated with the hybrid's own step, which is used here. That step is calculated in our DFT code, and is taken to be the same in VASP."}, "notes": ["Charges from +1 to −3 were calculated, in a supercell of 54 atoms whose images lie 11.1 Å apart. There, at one mean-value k-point, away from Γ, VASP relaxed 18 defect structures with PBEsol, and then, with r²SCAN, the best at each charge that the defect held. A relaxation stops, often at its first step in the second functional, once it is predicted to gain under 4 meV more in the first or 8 meV in the second, and that gain is counted. One that runs out of steps may have up to 50 meV left. The size correction (after Kumagai and Oba) uses a static permittivity of 9.8 to 12.5 by axis.", "Only the nearest neighbours are listed, so longer bonds may be left out.", "The remaining notes are on the crystal's structure and ground state.", "r²SCAN puts Cu's and Ag's filled d levels too high, so such a compound's gap is typically 0.6 to 1.1 eV too narrow, and can close."], "caution": "Some of these results are doubtful; see the notes after them.", "values": {"host_band_gap_eV": 1.26, "stable_charges": [1, 0, -1], "transition_levels": [{"charges": "+1/0", "above_valence_band_eV": 0.35, "below_conduction_band_eV": 0.92}, {"charges": "0/-1", "above_valence_band_eV": 0.79, "below_conduction_band_eV": 0.47}]}, "structure": {"cell": {"a": 3.745, "b": 11.056, "c": 5.371}, "sites": [["Cu", "4d", 0, 0.3252, 0], ["Si", "2a", 0, 0, 0.0602], ["Se", "2b", 0, 0.5, 0.2856], ["S", "4d", 0, 0.1631, 0.2632]], "relaxed_in": "r²SCAN", "starting_structure": "a calculated one, made by putting other elements into a structure from the Materials Project or the Crystallography Open Database and relaxing it with the learned potential PET-OMat"}, "ground_state": {"method": "r²SCAN", "program": "our DFT code", "energy_above_hull_meV_per_atom": 5, "magnetic_order": "none"}, "notes_on_the_results": {"notes": ["VASP then ran HSE06 on four of the defect's structures and on the perfect cell, with the atoms held. Those are the states that were stable in r²SCAN or might become so, and the hybrid hasn't tested any other charge. The valence-band top is the perfect cell's highest level, moved by HSE06's own step from its k-point to the true top, and the gap of 1.3 eV is HSE06's by our DFT code. The step from the perfect cell's highest filled level to the valence-band top is 0.32 eV, by two HSE06 runs in our DFT code on r²SCAN's structures: the perfect supercell at its one k-point, and the crystal's own cell on a k-mesh. Having only one k-point shifts that level, usually downwards through the exact exchange, and counting the step from it cancels that error.", "As the Fermi level rises through the gap, the defect's charge goes from +1 to 0, then −1. (+1/0) lies 0.35 eV above the valence-band top and 0.92 eV below the conduction-band bottom. (0/−1) lies 0.79 eV above the valence-band top and 0.47 eV below the conduction-band bottom.", "Counting from the valence-band top, the study from r²SCAN's energies, in the same gap, has (+1/0) at 0.50 eV; (0/−1) at 0.88 eV.", "At a charge of +1, it has 2 S at 2.07 Å and 2 Se at 2.39 to 2.45 Å, where Si had 2 S at 2.11 Å and 2 Se at 2.38 Å. At a charge of 0, with one unpaired electron and 65% of the atoms' spin on two Se and one P, it has 2 S at 2.09 Å and 1 Se at 2.44 Å, where Si had 2 S at 2.11 Å and 2 Se at 2.38 Å (of which 1 Se is now 2.70 Å away). At a charge of −1, it has 2 S at 2.10 to 2.14 Å and 1 Se at 2.48 Å, where Si had 2 S at 2.11 Å and 2 Se at 2.38 Å (of which 1 Se is now 3.71 Å away), and lies 1.3 Å off the site.", "Not every starting structure settled in the search for a distortion that traps an electron at a charge of +1, so a lower state at a charge of 0 may have been missed.", "Another form of this crystal is 5 meV per atom lower, so this one may be unstable to a distortion that this supercell can't hold."]}, "run_times": {"this_property": ["Our DFT code, r²SCAN single point (6 atoms, 72 k-points): 6 s on 4 vCPUs (Intel Xeon 6975P-C).", "Our DFT code, HSE06 single point with band energies (6 atoms, 135 k-points, bands at 1 k-point): 36 s on 16 vCPUs (AMD EPYC).", "Our DFT code, r²SCAN single point with band energies (6 atoms, 243 k-points, bands at 4 k-points): 10 s on 4 vCPUs (AMD EPYC).", "Our DFT code, r²SCAN DFPT Γ-point phonons, permittivity and Born charges with their ground state (6 atoms, 320 k-points, further k-points of its own for the field's response): 2.4 min on 4 vCPUs (Intel Xeon 6975P-C).", "pydefect, finite-size charge corrections, 30 runs: 2 to 3 s each on 4 vCPUs, summing to 71 s.", "Our DFT code, HSE06 single point of the perfect supercell for the step to the valence-band top (54 atoms, 1 k-point): 31 s on 16 vCPUs (Intel Xeon).", "Our DFT code, HSE06 single point with band edges for the step to the valence-band top (6 atoms, 175 k-points): 29 s on 16 vCPUs (Intel Xeon).", "Its runs, timed or not, include those on the perfect crystal, and the semilocal search for the defect's structures."]}}